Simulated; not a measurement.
{"formula": "Sr2CuO2Br2", "space_group": "I4/mmm", "property": "a calculation that gave no result", "of": "the electronic and static permittivities, Born charges and optical vibrations at Γ", "method": {"name": "the dielectric response, starting from the crystal as relaxed in HSEsol", "program": "our DFT code", "in_general": "Perturbation theory gives the electronic permittivity and Born charges, without dispersion corrections. Where it can't take the ground state's functional, the crystal is relaxed in another. Harmonic vibrations give the ions' part. Against measurements, r²SCAN's electronic permittivity was typically 5% off (HSE06's 2%), at worst 31% high or 66% low, and the top frequency 3%. Across 120 crystals, r²SCAN's static permittivity was typically 4% off below 20, and 21% above. Our DFT code gives the electrons' response and force constants. A repeat uses VASP. Our own scripts take slopes where VASP gives only forces or Berry phases, impose symmetry and sum rules, find the modes, and apply Gonze and Lee's formulas."}, "notes": ["Its times may leave out other runs that it had begun."], "structure": {"cell": {"a": 3.938, "c": 17.615}, "sites": [["Sr", "4e", 0, 0, 0.4066], ["Cu", "2a", 0, 0, 0], ["O", "4c", 0, 0.5, 0], ["Br", "4e", 0, 0, 0.1734]], "relaxed_in": "HSEsol", "starting_structure": "a calculated one from the Materials Project"}, "notes_on_the_results": {"notes": ["The electrons settled in another magnetic state."]}, "run_times": {"this_calculation": ["Our DFT code, HSEsol DFPT Γ-point phonons with their ground state (14 atoms, 15 k-points, spin-polarised): 17 min on 16 vCPUs (AMD EPYC)."]}}